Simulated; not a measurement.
{"formula": "FeRh2Pt", "space_group": "Pmm2", "property": "Bader charges", "method": {"name": "r²SCAN, with Bader's analysis of the density", "program": "our DFT code", "known_error": "In our tests on over 100 crystals, our DFT code's and VASP's mean charges of an element differed by 0.01 e in the median, and by about 0.3 e at most, in perchlorates, where our DFT code's match a calculation with all the electrons."}, "notes": ["Sites are numbered by element in the order of the structure's list, and are given only where an element's atoms differ by 0.05 e or more.", "A Bader charge is not an oxidation state: in a salt it's usually smaller, and in an alloy it also counts how the atoms share the space.", "Our own script averages the atoms' charges, and gives any maximum of the density on a bond between two like atoms of a non-metal or metalloid to those atoms.", "Electrons between the atoms, as in an electride, count as an atom's unless the density has a maximum there.", "The values leave out spin–orbit coupling.", "The remaining notes are on the crystal's structure and ground state.", "r²SCAN puts the magnetic metals Cr, Fe and Co too low in energy beside many of their compounds, so one that has been made can seem unstable, most of all where that element is among its competing phases.", "r²SCAN can give a metal moments that are too large, or that the real one lacks, and can choose the wrong order."], "structure": {"cell": {"a": 2.722, "b": 3.769, "c": 5.422}, "sites": [["Fe", "1a", 0, 0, 0], ["Rh", "1a", 0, 0, 0.4857], ["Rh", "1d", 0.5, 0.5, 0.2495], ["Pt", "1d", 0.5, 0.5, 0.7522]], "relaxed_in": "r²SCAN", "starting_structure": "a calculated one from the Alexandria database"}, "values": {"mean_charges_e": {"Fe": 0.77, "Rh": -0.1, "Pt": -0.56}, "charges_of_unlike_sites_e": {"Rh1": -0.01, "Rh2": -0.2}, "mean_basin_volumes_Å3": {"Fe": 10.1, "Rh": 14.3, "Pt": 16.9}}, "ground_state": {"method": "r²SCAN", "program": "our DFT code", "energy_above_hull_meV_per_atom": 86, "magnetic_order": "ferromagnetic"}, "notes_on_the_results": {"notes": ["The remaining notes are on the crystal's structure and ground state.", "The crystal lies 86 meV per atom above another structure of this formula, one from OQMD in space group P4/mmm."]}, "run_times": {"this_property": ["Our DFT code, r²SCAN single point with Bader charges (4 atoms, 3,744 k-points, spin-polarised): 1.9 min on 16 vCPUs (Intel Xeon)."]}}